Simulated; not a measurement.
{"formula": "CsNaCuAs", "space_group": "P2_1/m", "property": "effective masses", "method": {"name": "r²SCAN+rVV10 without spin–orbit coupling or phonons, as the bare bands' conductivity masses, averaged over each edge's carriers at 300 K", "program": "The DFT code and BoltzTraP2 26.3.1", "known_error": "In our tests against HSE06 with spin–orbit coupling, r²SCAN's mean masses were 8% off for the electrons of 12 semiconductors and 13% off for the holes of nine, which were mostly too light."}, "notes": ["A carrier's mass is the harmonic mean over directions.", "The distance to the next band is the least at one k-point, among the states within 0.1 eV of the edge.", "Coordinates of k are in the reciprocal axes of the conventional cell."], "caution": "The crystal's structure or ground state is in some doubt; see the notes after the results.", "structure": {"cell": {"a": 6.668, "b": 5.323, "c": 6.677, "beta": 100.07}, "sites": [["Cs", "2e", 0.4446, 0.25, 0.7891], ["Na", "2e", 0.908, 0.25, 0.5831], ["Cu", "2a", 0, 0, 0], ["As", "2e", 0.17, 0.25, 0.2609]], "relaxed_in": "r²SCAN+rVV10", "starting_structure": "a calculated one from the Open Quantum Materials Database"}, "values": {"electron_mass_mₑ": 0.26, "electron_masses_by_direction_mₑ": {"along b": 0.12, "at 16° from [101]": 0.63, "at 16° from [10−1]": 0.86}, "electron_density_of_states_mass_mₑ": 0.38, "effective_density_of_conduction_states_at_300_K_per_cm3": 6e+18, "conduction_bottom_at": "Γ", "distance_to_the_next_conduction_band_eV": 0.26, "hole_mass_mₑ": 1.1, "hole_masses_by_direction_mₑ": {"at 5° from c": 0.69, "along b": 1.4, "at 5° from the normal to the bc plane": 2.0}, "hole_density_of_states_mass_mₑ": 1.1, "effective_density_of_valence_states_at_300_K_per_cm3": 3e+19, "valence_top_at": "zone-boundary point k = (0, 0, 0.5)", "distance_to_the_next_valence_band_eV": 0.03}, "ground_state": {"method": "r²SCAN+rVV10", "program": "dft", "energy_above_hull_meV_per_atom": 24, "magnetic_order": "none"}, "notes_on_the_results": {"notes": ["The remaining notes are on the crystal's structure and ground state.", "At its size, the gap in r²SCAN+rVV10 is typically 20 to 40% too narrow, by our tests, and can be under half the real one."]}, "run_times": {"this_property": ["r²SCAN+rVV10 single point with band energies, 6 runs (8 atoms, 90 k-points): from 8 s (bands at 134 k-points) to 15 s (bands at 70 k-points) on 16 vCPUs, summing to 73 s.", "BoltzTraP2, band interpolation and Boltzmann transport (8 atoms, 4 bands, 707 irreducible k-points): 21 s on 4 vCPUs (Intel Xeon).", "Together these used 21 vCPU-minutes."]}}